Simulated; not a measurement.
{"formula": "Zr6InGa3", "space_group": "Cmcm", "property": "magnetic ground state among collinear orders", "method": {"name": "r²SCAN", "program": "dft", "known_error": "On metals with no moment on V to Ni or in an f shell in our tests, it told rightly whether a magnet has a net moment or is an antiferromagnet in 4 of 7, gave moments to 7 of 18 that have no magnetic order, and made weak magnets' moments several times too large. Its competing phases and elements may have used any of our builds. Put on one zero, their energies agreed within 0.13 meV per atom in nine of ten, but about one magnetic run in fifty ended in another state."}, "notes": ["The moments are spins alone, and a site's is that within a sphere whose radius is about 0.4 of its atom's shortest bond.", "A label such as Zr3 counts that element's sites, in the structure's order.", "r²SCAN can give a metal moments that are too large, or that the real one lacks, and can choose the wrong order."], "caution": "Some of these results are doubtful; see the notes after them.", "structure": {"cell": {"a": 10.526, "b": 10.538, "c": 7.499}, "sites": [["Zr", "8e", 0.1839, 0, 0], ["Zr", "8f", 0, 0.3304, 0.0077], ["Zr", "8g", 0.2456, 0.2475, 0.25], ["In", "4c", 0, 0.8753, 0.25], ["Ga", "4c", 0, 0.1268, 0.25], ["Ga", "8g", 0.1216, 0.5027, 0.25]], "relaxed_in": "r²SCAN", "starting_structure": "a calculated one from the Alexandria database"}, "values": {"magnetic_order": "antiferromagnetic", "kind_of_order_is_decided_in_this_method": true, "net_moment_μB_per_formula_unit": 0.0, "site_moments_μB": {"Zr3": [0.56, -0.56]}, "list_of_orders": [{"order": "the ground state's order (spins opposed in all of the Zr3–Zr3 pairs at 3.74 Å, none at 5.17 Å and none at 5.27 Å)", "energy_meV_per_magnetic_atom": -23}, {"order": "spins opposed in all of the Zr3–Zr3 pairs at 3.74 Å, none at 5.17 Å and all at 5.27 Å (0.3 μB on Zr)", "energy_meV_per_magnetic_atom": -1.7}, {"order": "parallel spins (0.2 μB on Zr)", "energy_meV_per_magnetic_atom": 0}, {"order": "spins opposed in half of the Zr3–Zr3 pairs at 3.74 Å, all at 5.17 Å and none at 5.27 Å (0.2 μB on Zr)", "energy_meV_per_magnetic_atom": 3.5}]}, "ground_state": {"method": "r²SCAN", "program": "dft", "energy_above_hull_meV_per_atom": 34}, "notes_on_the_results": {"notes": ["By their coarse meshes of k-points, the list's energies can be several meV off.", "Spins are opposed in all of the Zr3–Zr3 pairs at 3.75 Å and in none at 5.17 Å. The spins form alternating (001) layers, 3.7 Å apart.", "This is the lowest state found from 14 collinear starts. The list's distances and energies, per magnetic atom, are from rougher runs with fewer k-points, on the structure relaxed from parallel spins. With the two compared states relaxed and with the full k-points, this state lies 28 meV per magnetic atom below parallel spins. The list leaves out further states, from +4.1 up. The atoms that count as magnetic here are 1/3 of the Zr."]}}